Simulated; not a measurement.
{"formula": "SrSO4", "space_group": "P2_1/c", "property": "electric field gradients and quadrupole couplings", "method": {"name": "r²SCAN", "program": "dft", "known_error": "In our tests on 74 crystals, 83 quadrupole couplings of various elements lay typically 10% from the measured ones, and within 25% four times in five, though small ones can be far off."}, "notes": ["The gradients are for atoms at rest. Vzz is the tensor's principal value of largest size. A coupling is the size of eQVzz/h, for the isotope's tabulated quadrupole moment Q (Stone, IAEA, INDC(NDS)-0833, 2021). A site's number counts its element's sites in the structure's order.", "The remaining notes are on the crystal's structure and ground state.", "The gap in r²SCAN is typically 20 to 30% too narrow, by our tests."], "structure": {"cell": {"a": 6.6, "b": 7.17, "c": 8.452, "beta": 127.11}, "sites": [["Sr", "4e", 0.179, 0.1614, 0.2797], ["S", "4e", 0.3062, 0.6658, 0.1943], ["O", "4e", 0.1272, 0.6732, 0.6246], ["O", "4e", 0.2059, 0.5151, 0.2484], ["O", "4e", 0.3179, 0.6107, 0.0311], ["O", "4e", 0.4338, 0.2168, 0.1355]], "relaxed_in": "r²SCAN", "starting_structure": "a guess, made by putting other elements into another crystal's structure, and relaxing or resizing it with learned potentials"}, "values": {"sites": {"Sr": {"Vzz_1e21_V_per_m2": 3.62, "asymmetry": 0.59, "isotope": "87Sr", "quadrupole_coupling_size_MHz": 26.7, "highest_NQR_line_MHz": 4.32}, "S": {"Vzz_1e21_V_per_m2": 0.54, "asymmetry": 0.79, "isotope": "33S", "quadrupole_coupling_size_MHz": 0.908, "highest_NQR_line_MHz": 0.498}, "O1": {"Vzz_1e21_V_per_m2": 13.5, "asymmetry": 0.07, "Vzz_axis": "towards a neighbouring S", "isotope": "17O", "quadrupole_coupling_size_MHz": 8.33, "highest_NQR_line_MHz": 2.5}, "O2": {"Vzz_1e21_V_per_m2": 13.5, "asymmetry": 0.1, "Vzz_axis": "towards a neighbouring S", "isotope": "17O", "quadrupole_coupling_size_MHz": 8.34, "highest_NQR_line_MHz": 2.5}, "O3": {"Vzz_1e21_V_per_m2": 13.3, "asymmetry": 0.03, "Vzz_axis": "towards a neighbouring S", "isotope": "17O", "quadrupole_coupling_size_MHz": 8.23, "highest_NQR_line_MHz": 2.47}, "O4": {"Vzz_1e21_V_per_m2": 13.3, "asymmetry": 0.08, "Vzz_axis": "towards a neighbouring S", "isotope": "17O", "quadrupole_coupling_size_MHz": 8.26, "highest_NQR_line_MHz": 2.47}}}, "measured": ["Measured on SrSO4 (Pnma): field gradient asymmetry 0.7 (for Sr, by solid-state NMR, on a powder).", "Measured on SrSO4 (Pnma): field gradient asymmetry 0.84 (for S, give or take 0.1, by solid-state NMR).", "Measured on SrSO4 (Pnma): quadrupole coupling 28.3 MHz (for Sr, for ⁸⁷Sr, by solid-state NMR, on a powder).", "Measured on SrSO4 (Pnma): quadrupole coupling 1.31 MHz (for S, for ³³S, by solid-state NMR)."], "ground_state": {"method": "r²SCAN", "program": "dft", "energy_above_hull_meV_per_atom": 0, "magnetic_order": "none"}, "notes_on_the_results": {"notes": ["By Löwdin's projections, O1's p orbital along the axis of Vzz holds 1.44 electrons, and the two across it 1.78 each on average; O2's p orbital along the axis of Vzz holds 1.44 electrons, and the two across it 1.78 each on average; O4's p orbital along the axis of Vzz holds 1.44 electrons, and the two across it 1.77 each on average. These counts move charge from anions to cations, so they compare only between sites with like neighbours, and to about 0.03 electron. In our tests such counts followed large changes of a gradient, but not always those of about 10%."]}, "run_times": {"this_property": ["r²SCAN single point with electric field gradients (24 atoms, 126 k-points): 10 s on 16 vCPUs (AMD EPYC).", "r²SCAN single point (24 atoms, 126 k-points): 14 s on 16 vCPUs (AMD EPYC).", "Together these used 6.4 vCPU-minutes."]}}